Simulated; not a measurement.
{"formula": "VSiO(PO4)2", "space_group": "P4/ncc", "property": "band gap and magnetic moments under pressure", "method": {"name": "r²SCAN+U (U = 1 eV on V), from cells of slightly less and more volume with the shape and atoms relaxed, at 0 K", "program": "dft", "known_error": "In our tests of r²SCAN on nine mostly stiff crystals without moments, the gap's dE/d ln V was on average 1.0 eV from the measured one and its dE/dP 7 meV per GPa, though a soft crystal's error per GPa can be many times that, and those tests say nothing of a magnet's slopes."}, "notes": ["The remaining notes are on the crystal's structure and ground state.", "r²SCAN+U can choose the wrong magnetic order, or give one to a crystal that really has none.", "A U can give moments to a compound with one d electron that really has none, as it does the metal SrVO₃, and VO₂, whose ions really pair."], "caution": "The crystal's structure or ground state is in some doubt; see the notes after the results.", "structure": {"origin_choice": 2, "cell": {"a": 8.739, "c": 8.151}, "sites": [["V", "4c", 0.25, 0.25, 0.1445], ["Si", "4b", 0.75, 0.25, 0], ["P", "8f", 0.0706, 0.9294, 0.25], ["O", "4c", 0.25, 0.25, 0.4489], ["O", "16g", 0.0886, 0.0963, 0.6902], ["O", "16g", 0.1094, 0.6905, 0.6115]], "relaxed_in": "r²SCAN+U (U = 1 eV on V)", "starting_structure": "a measured one from the Crystallography Open Database"}, "values": {"gap_slope_with_pressure_meV_per_GPa": -52.8, "gap_slope_with_log_volume_eV": 1.83, "least_direct_gap_slope_with_log_volume_eV": 1.89, "log_moment_slope_with_log_volume": 0.09, "hydrostatic_bulk_modulus_GPa": 34.7}, "ground_state": {"method": "r²SCAN+U", "program": "dft", "energy_above_hull_meV_per_atom": 6, "band_gap_eV": 2.61, "magnetic_order": "antiferromagnetic", "kind_of_order_is_decided_in_this_method": false}, "notes_on_the_results": {"notes": ["With 2% less and more volume (steps of 0.02 in ln V), and the shape and atoms relaxed, in the same magnetic order, the pressure changes by +0.74 and −0.65 GPa, which is a bulk modulus of 34.7 GPa. Each 1% of volume changes a by 0.27% and c by 0.45%.", "The r²SCAN+U gap changes by −38 meV when squeezed and by +35 meV when stretched, so dE/d ln V is 1.83 eV and dE/dP is −52.8 meV per GPa.", "The least direct gap changes by −39 meV when squeezed and by +36 meV when stretched, so its dE/d ln V is 1.89 eV and its dE/dP is −54.3 meV per GPa.", "The integral of the spin density's size, which is 0.11 μB per atom, changes by −0.20% when squeezed and by +0.18% when stretched, so d ln m/d ln V is 0.09.", "The remaining notes are on the crystal's structure and ground state.", "The magnetic order is undecided, since the lowest states are too close to rank with confidence.", "The gap depends on the order: in r²SCAN+U and on the same k-points, another state, with a net moment of 1.0 μB per formula unit, has a gap that is 0.11 eV narrower."]}, "run_times": {"this_property": ["r²SCAN+U relaxation in a fixed cell, 5 runs (52 atoms, 72 k-points, spin-polarised): from 89 s (2 steps) to 3.1 min (5 steps) on 16 vCPUs (AMD EPYC), summing to 13 min.", "r²SCAN+U single point with band energies, 3 runs (52 atoms, 72 k-points, bands at 27 k-points, spin-polarised): 64 to 86 s each on 16 vCPUs (AMD EPYC), summing to 3.6 min.", "Together these used 4.4 vCPU-hours."]}}